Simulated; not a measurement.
{"formula": "SiO2", "space_group": "C2/m", "property": "relaxed structure and formation energy", "method": {"name": "r²SCAN", "program": "dft", "known_error": "On oxides and halides in our tests, it missed measured formation enthalpies by 0.07 eV per atom and volumes by 1% on average. Its competing phases and elements may have used any of our builds. Put on one zero, their energies agreed within 0.13 meV per atom in nine of ten, but about one magnetic run in fifty ended in another state."}, "notes": ["A learned potential took the relaxation's first steps, and DFT finished it. No distortion of lower symmetry was looked for, except any that an order of spins or orbitals brings, so the crystal may be unstable against one.", "The hull is built from a list of measured and predicted phases of these elements, in the same method. Most of those were relaxed by a learned potential and then loosely by DFT, which in a few left the potential's cell as it was.", "A label such as Si1 counts that element's sites, in the structure's order.", "The formation energy is relative to diamond Si and O₂ molecules.", "A real form can lie above another if it is made at high pressure or temperature. DFT can also misrank two forms, as r²SCAN puts rutile above anatase, and hcp Co above bcc.", "The gap in r²SCAN is typically 20 to 30% too narrow, by our tests."], "values": {"formation_energy_eV_per_atom": -3.001, "energy_above_hull_meV_per_atom": 20, "cohesive_energy_eV_per_atom": 6.45, "band_gap_eV": 6.6, "gap_is_direct": true, "least_direct_gap_eV": 6.6, "density_g_per_cm3": 1.68, "volume_Å3_per_atom": 19.76, "magnetic_order": "none", "dimensions_of_bonding": 3, "is_polar": false, "nearest_neighbours_Å": {"Si–O": 1.6}, "neighbours": {"Si1, Si2, Si3 and Si4": "4 O at 1.60 to 1.62 Å [SiO₄ tetrahedron]", "O1, O3, O4, O5, O6, O9 and O10": "2 Si at 1.60 to 1.62 Å (145 to 169° apart)", "O2, O7 and O8": "2 Si at 1.61 to 1.62 Å (139 to 140° apart)"}, "shortest_distances_of_other_pairs_Å": {"Si–Si": 3.02}, "lowest_mixture_of_other_formulas": [{"formula": "Si6O13", "space_group": "C2/m", "share_of_atoms": 0.745, "formation_energy_eV_per_atom": -2.693, "structure_is_from": "the Materials Project"}, {"formula": "Si5O8", "space_group": "P1", "share_of_atoms": 0.255, "formation_energy_eV_per_atom": -2.453, "structure_is_from": "the Materials Project"}], "energy_above_that_mixture_meV_per_atom": -370}, "measured": ["Measured at 340 K: a = 18.614 Å, b = 13.478 Å, c = 7.630 Å and β = 101.72° (Villaescusa et al., Journal of the American Chemical Society, 2001; COD 4115571). The relaxed volume is 1.2% larger. In the measured cell, the relaxed fractional coordinates put every atom within 0.13 Å of its measured place.", "Measured on SiO2 (phase not stated): band gap 9.0 eV (indirect).", "Measured on SiO2 (phase not stated): band gap 9.0 eV (300 K).", "Measured on SiO2 (α-quartz, P3121): band gap 8.9 eV.", "Measured on SiO2 (α-quartz, P3221): cohesive energy 1859 kJ/mol (298 K, enthalpy of atomisation from thermochemical data).", "Measured on SiO2 (α-tridymite): cohesive energy 6.3675 eV per atom (0 K).", "Measured on SiO2 (α-quartz, P3121): cohesive energy 1857 kJ/mol (298 K, atomisation enthalpy at 25 °C).", "Measured on SiO2 (phase not stated): density 2.6 g/cm³ (not fused silica).", "Measured on SiO2 (amorphous, fused quartz): density 2200 kg/m³ (298 K).", "Measured on SiO2 (hexagonal): density 2650 kg/m³ (298 K).", "Measured on SiO2 (quartz, P3121): formation enthalpy -209.9 kcal/mol (298 K).", "Measured on SiO2 (cristobalite): formation enthalpy -909.5 kJ/mol (298 K).", "Measured on SiO2 (alpha quartz, P3121): formation enthalpy -910.94 kJ/mol.", "Measured on SiO2 (P42/mnm): optical gap 8.75 eV (single crystal, 290 K, optical absorption threshold).", "Measured: volume 19.52 Å³/atom (340 K, diffraction)."], "structure": {"cell": {"a": 18.711, "b": 13.549, "c": 7.631, "beta": 101.29}, "sites": [["Si", "8j", 0.0147, 0.1123, 0.8006], ["Si", "8j", 0.1449, 0.1151, 0.3991], ["Si", "8j", 0.1625, 0.2044, 0.7686], ["Si", "8j", 0.246, 0.114, 0.1211], ["O", "4g", 0, 0.1232, 0], ["O", "4i", 0.0401, 0, 0.7704], ["O", "4i", 0.1576, 0, 0.4491], ["O", "4i", 0.2695, 0, 0.1503], ["O", "8j", 0.0589, 0.1379, 0.3404], ["O", "8j", 0.0774, 0.1877, 0.7714], ["O", "8j", 0.1778, 0.1803, 0.5722], ["O", "8j", 0.1827, 0.3184, 0.8162], ["O", "8j", 0.185, 0.1423, 0.2366], ["O", "8j", 0.2123, 0.1328, 0.9125]], "relaxed_in": "r²SCAN", "before_relaxation": {"source": "a measured one from the Crystallography Open Database", "space_group": "C2/m", "cell": {"a": 18.614, "b": 13.478, "c": 7.63, "beta": 101.72}, "sites": [["Si", "8j", 0.0122, 0.1133, 0.8015], ["Si", "8j", 0.1475, 0.1151, 0.4038], ["Si", "8j", 0.161, 0.2032, 0.7722], ["Si", "8j", 0.248, 0.1136, 0.1245], ["O", "4g", 0, 0.1276, 0], ["O", "4i", 0.035, 0, 0.7743], ["O", "4i", 0.1573, 0, 0.4534], ["O", "4i", 0.273, 0, 0.1508], ["O", "8j", 0.062, 0.1394, 0.337], ["O", "8j", 0.0754, 0.1857, 0.7664], ["O", "8j", 0.1791, 0.1794, 0.5794], ["O", "8j", 0.1808, 0.3171, 0.8214], ["O", "8j", 0.1905, 0.141, 0.2482], ["O", "8j", 0.2095, 0.1316, 0.9191]]}}, "notes_on_the_results": {"notes": ["Through its 4 O, each Si shares corners with 4 Si (Si–O–Si 139 to 169°).", "The crystal lies 20 meV per atom above another structure of this formula, a measured one (COD 9005017) in space group P3_221. That structure has a formation energy of −3.021 eV per atom and 12.6 Å³ per atom, and is listed with 9 atoms in its primitive cell. On its own mesh of k-points, that structure's gap is 6.6 eV in r²SCAN.", "No moments survive from a start with parallel spins.", "The band gap is direct, at Γ."]}, "run_times": {"relaxation_and_ground_state": ["The learned potential PET-MAD, first guess at the structure, which DFT may not use (48 atoms): 27 s on 4 vCPUs (AMD EPYC).", "r²SCAN single point, 2 runs (48 atoms): 56 s (12 k-points, spin-polarised) and 58 s (45 k-points) on 4 vCPUs (Intel Xeon 6975P-C).", "r²SCAN relaxation (48 atoms, 12 k-points, 6 steps): 70 s on 4 vCPUs (Intel Xeon Platinum 8259CL).", "r²SCAN single point with band energies (48 atoms, 12 k-points, bands at 60 k-points): 3 s on one H100 GPU.", "r²SCAN single point with band energies (48 atoms, 12 k-points, bands at 5 k-points): 16 s on 16 vCPUs (AMD EPYC).", "Together these used 18 vCPU-minutes and 3 s of an H100."]}}